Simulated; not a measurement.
{"formula": "SrCr2O4", "space_group": "P2_1/m", "property": "magnetic ordering temperature, exchange couplings and magnons", "method": {"name": "r²SCAN linear response, with a classical Monte Carlo", "program": "The DFT code and UppASD 6.0.2"}, "notes": ["The spins are turned slightly, with all the electrons free to relax, and the energy is mapped on E = −Σ J e·e over pairs of unit vectors, so a positive J favours parallel spins.", "The magnons are from linear spin-wave theory without anisotropy.", "The response leaves out the U with which the crystal was relaxed.", "The Curie–Weiss temperature is much rougher than an ordering temperature, and can have the wrong sign where couplings compete.", "A coupling's neighbours are the number of such pairs that an atom of its first site has, on average.", "With the same couplings, quantum spins S would have mean-field and Curie–Weiss temperatures (S + 1)/S times as large as these classical ones.", "An element's sites are numbered as they come in the structure.", "The remaining notes are on the crystal's structure and ground state.", "In our tests on oxides, the gap in r²SCAN with a U missed measured ones by 0.5 eV on average, and was about as often too wide as too narrow.", "r²SCAN+U can choose the wrong magnetic order, or give one to a crystal that really has none."], "caution": "Some of these results are doubtful; see the notes after them.", "structure": {"cell": {"a": 5.809, "b": 3.977, "c": 7.446, "beta": 101.38}, "sites": [["Sr", "2e", 0.2305, 0.25, 0.4267], ["Cr", "2e", 0.348, 0.25, 0.8765], ["Cr", "2e", 0.8457, 0.25, 0.8898], ["O", "2e", 0.0414, 0.25, 0.6984], ["O", "2e", 0.1478, 0.25, 0.0731], ["O", "2e", 0.5585, 0.25, 0.6967], ["O", "2e", 0.6421, 0.25, 0.074]], "relaxed_in": "r²SCAN+U (U = 1 eV on Cr)", "starting_structure": "a calculated one from the Open Quantum Materials Database"}, "values": {"neel_temperature_K": 69, "mean_field_temperature_K": 167, "curie_weiss_temperature_K": -164, "model_keeps_the_order": true, "magnon_bandwidth_meV": 32, "fastest_magnon_speed_km_per_s": 7.0, "slowest_magnon_speed_km_per_s": 1.9, "mean_spins_with_what_they_induce_μB": {"Cr1": 2.94, "Cr2": 2.93}, "chief_couplings": [{"pair": "Cr1–Cr2", "distance_Å": 2.87, "neighbours": 1, "spins": "opposed", "J_meV": -22.7}, {"pair": "Cr1–Cr2", "distance_Å": 2.94, "neighbours": 1, "spins": "opposed", "J_meV": -12.5}, {"pair": "Cr1–Cr2", "distance_Å": 3.0, "neighbours": 2, "spins": "parallel", "J_meV": -1.4}, {"pair": "Cr2–Cr2", "distance_Å": 2.95, "neighbours": 2, "spins": "opposed", "J_meV": -7.5}, {"pair": "Cr2–Cr2", "distance_Å": 3.98, "neighbours": 2, "spins": "parallel", "J_meV": -0.7}, {"pair": "Cr2–Cr2", "distance_Å": 6.71, "neighbours": 2, "spins": "opposed", "J_meV": -0.19}, {"pair": "Cr1–Cr1", "distance_Å": 3.03, "neighbours": 2, "spins": "opposed", "J_meV": 0.12}, {"pair": "Cr1–Cr1", "distance_Å": 3.98, "neighbours": 2, "spins": "parallel", "J_meV": 4.5}]}, "ground_state": {"method": "r²SCAN+U", "program": "dft", "energy_above_hull_meV_per_atom": 12, "magnetic_order": "antiferromagnetic"}, "notes_on_the_results": {"notes": ["In this calculation it is an insulator.", "All of one atom's couplings add up to: Cr1 +40.5, Cr2 +45.6 meV. In such a sum each counts as positive where it favours this order. The model fades them out between 7 and 14 Å, and each sum is of the faded ones, though the chief couplings are given whole. In the model, parallel spins lie 43 meV per spin above this order, with the structure held.", "In the model this order is stable against every small turn, so no spiral, canting or other order lies lower.", "In one direction its order has next to no stiffness, since its layers or chains are hardly coupled or since couplings cancel, and a lone layer or chain of such spins never quite orders. So the Monte Carlo's figure is only an estimate: the temperature at which the order spreads across the finite sample that was simulated, or across one of its layers. Whether and where the real crystal orders would depend on its anisotropy and on quantum fluctuations, which are left out.", "The response is on a k-mesh of 120 points, with a smearing of 0.05 eV.", "For Cr, Mn, Fe and Ni, r²SCAN's couplings are usually too strong (judging by Alaei et al., arXiv:2504.15764). Classical spins order too low, which partly hides that in the temperature.", "The remaining notes are on the crystal's structure and ground state.", "The crystal lies 12 meV per atom above another structure of this formula, a measured one (COD 2002205) in space group Pmmn."]}, "run_times": {"this_property": ["r²SCAN single point (14 atoms, 80 k-points, spin-polarised, light settings): 20 s on 4 vCPUs (AMD EPYC).", "r²SCAN single point with exchange couplings (14 atoms, 120 k-points, spin-polarised): 3.9 min on 16 vCPUs (Intel Xeon).", "UppASD, classical Heisenberg Monte Carlo temperature scan with the model's ground state and spin waves (4 spins and 508 couplings per cell, supercells of some thousands of spins): 9.4 min on 2 vCPUs (AMD EPYC).", "Together these used 82 vCPU-minutes."]}}